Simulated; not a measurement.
{"formula": "Sb2Te2S", "space_group": "R-3m", "property": "point defect", "of": {"defect": "N on S's site"}, "method": {"name": "r²SCAN+rVV10 supercell at one k-point, searched from several starting structures in PBEsol, corrected for its size, and set against HSE06's band edges", "program": "VASP 6.6.1, with our DFT code for the band edges and the permittivity, and pydefect 0.10.1 for the correction", "known_error": "Twenty-four acceptors' levels were 0.26 eV from measured ones on average, and mostly too deep; formation energies were 0.5 eV off for Schottky and Frenkel pairs, nearly all in halides, and a like calculation of neutral oxygen vacancies was 0.8 eV off."}, "notes": ["Charges from +1 to −1 were calculated, in a supercell of 50 atoms whose images lie 11.0 Å apart. There, at one mean-value k-point, away from Γ, VASP relaxed eight defect structures with PBEsol, and then, with r²SCAN+rVV10, the best at each charge that the defect held. A relaxation stops, often at its first step in the second functional, once it is predicted to gain under 4 meV more in the first or 8 meV in the second, and that gain is counted. One that runs out of steps may have up to 50 meV left. The size correction (after Kumagai and Oba) uses a static permittivity of 17 to 156 by axis, from our DFT code's perturbation theory with r²SCAN. That functional gives this crystal a direct gap of only 0.30 eV, so the permittivity is a rough one, from a coarse k-mesh that avoids the points of high symmetry.", "N₂ is taken as no richer than at 1000 K and 1 bar, and all else is at 0 K.", "Only the nearest neighbours are listed, so longer bonds may be left out.", "The remaining notes are on the crystal's structure and ground state.", "Without spin–orbit coupling, a narrow gap in r²SCAN+rVV10 of a compound of Sb, Te, Hg or Tl can be too wide as well as too narrow.", "With spin–orbit coupling a gap in r²SCAN+rVV10 is usually too narrow, so it needn't be nearer the real one than the gap without."], "caution": "Some of these results are doubtful; see the notes after them.", "values": {"host_band_gap_eV": 0.46, "stable_charges": [0, -1], "transition_levels": [{"charges": "0/-1", "above_valence_band_eV": 0.0, "below_conduction_band_eV": 0.46, "kind": "shallow acceptor"}], "formation_energy_with_fermi_level_at_valence_band_top_eV": {"0": 2.79, "-1": 2.79}, "formation_energy_with_fermi_level_in_mid_gap_eV": 2.56, "growth_for_these_energies": {"favours_the_defect": "most", "chemical_potentials_from_elements_at_0_K_eV": {"N": -1.03, "S": -0.52}, "in_equilibrium_with": ["N₂ gas at 1000 K and 1 bar", "solid Sb₂S₃ from the Materials Project", "solid Sb₈Te₉"]}}, "structure": {"cell": {"a": 4.156, "c": 30.055}, "sites": [["Sb", "6c", 0, 0, 0.3887], ["Te", "6c", 0, 0, 0.2199], ["S", "3a", 0, 0, 0]], "relaxed_in": "r²SCAN+rVV10", "starting_structure": "a calculated one from the Alexandria database"}, "ground_state": {"method": "r²SCAN+rVV10", "program": "our DFT code", "energy_above_hull_meV_per_atom": 2, "magnetic_order": "none"}, "notes_on_the_results": {"notes": ["Aligned by the mean electrostatic potential, HSE06's valence-band top lies 0.14 eV below r²SCAN+rVV10's, and its conduction-band bottom 0.07 eV above r²SCAN+rVV10's, whose gap is 0.25 eV with the supercell's settings. Spin–orbit coupling is left out, and may narrow that gap by up to a few tenths of an eV. Unless it is said below, a deep level stays put while those edges move, so its depth changes by that edge's shift.", "The level (0/−1) is shallow: no deeper state of its hole was found by a search that began in PBEsol, and a hydrogen-like model with a calculated band mass of 0.17 free-electron masses binds it by under 0.01 eV.", "At a charge of −1, it has 3 Sb at 2.19 Å, where S had 6 Sb at 2.92 Å (of which 3 Sb are now 3.37 to 3.45 Å away), and lies 0.7 Å off the site.", "These energies put the crystal 2 meV per atom above its competing phases of other formulas, which is within the functional's error, so it is taken as level with them, which narrows the chemical potentials' range or fixes them.", "With the Fermi level at the valence-band top, the formation energy is 4.48 eV at a charge of +1. By these runs that charge is never stable, and in a larger cell the defect may not keep it."]}, "run_times": {"this_property": ["Our DFT code, r²SCAN single point, 2 runs (5 atoms): 6 s (100 k-points) and 8 s (338 k-points) on 4 vCPUs (AMD EPYC).", "Our DFT code, r²SCAN single point with band energies, 4 runs (5 atoms): from 4 s (121 k-points, bands at 4 k-points) to 7 s (169 k-points, bands at 88 k-points) on 4 vCPUs (AMD EPYC), summing to 23 s.", "Our DFT code, HSE06 single point with band energies (5 atoms, 100 k-points, bands at 4 k-points): 38 s on 16 vCPUs (AMD EPYC).", "Our DFT code, r²SCAN DFPT permittivity and Born charges with their ground state (5 atoms, 64 k-points): 3.6 min on 4 vCPUs (AMD EPYC).", "Our DFT code, r²SCAN DFPT Γ-point phonons with their ground state (5 atoms, 64 k-points): 7.0 min on 4 vCPUs (AMD EPYC).", "pydefect, finite-size charge corrections, 7 runs: 3 to 4 s each on 4 vCPUs (AMD EPYC), summing to 22 s.", "Its runs, timed or not, include those on the perfect crystal, and any on an element, but not those behind its hull of competing phases."]}}